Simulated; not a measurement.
{"formula": "Ra3TiTa2O9", "space_group": "P-1", "property": "band gap", "method": {"name": "HSE06, without phonons or spin–orbit coupling, but for the values that name the coupling", "program": "dft", "known_error": "In our tests on seven magnetic oxides of Ti or V, HSE06's gap was 0.9 to 2.2 eV wider than the measured one."}, "notes": ["Whether the gap is direct is judged in the zone of the magnetic cell, which is twice as large as the crystal's primitive cell and folds its bands.", "HSE06 can hold up moments and open a false gap in a compound that is really a metal, as many with one d electron or a mixed valence are.", "That is with the moments along c, and is only an estimate, since a magnet's band edges may be other states in the two methods.", "The remaining notes are on the crystal's structure and ground state.", "Nearly all the compounds of Ra from which the hull is built are copies of like elements' compounds, so a missing competing phase is likelier than usual.", "r²SCAN+U can choose the wrong magnetic order, or give one to a crystal that really has none.", "A U can give moments to a compound with one d electron that really has none, as it does the metal SrVO₃, and VO₂, whose ions really pair.", "With a U, an order of the d orbitals can distort a crystal far more than it really does."], "values": {"band_gap_eV": 0.7, "gap_type": "indirect", "least_direct_gap_eV": 1.16, "band_gap_with_spin_orbit_eV": 0.71, "sizes_of_the_largest_moments_within_atomic_spheres_μB": {"Ti": 1.21}}, "structure": {"cell": {"a": 5.87, "b": 5.878, "c": 7.217, "alpha": 90.2, "beta": 90.25, "gamma": 119.73}, "sites": [["Ra", "1a", 0, 0, 0], ["Ra", "2i", 0.3351, 0.6708, 0.3361], ["Ti", "1b", 0, 0, 0.5], ["Ta", "2i", 0.3327, 0.6655, 0.827], ["O", "1c", 0, 0.5, 0], ["O", "1d", 0.5, 0, 0], ["O", "1e", 0.5, 0.5, 0], ["O", "2i", 0.1724, 0.3461, 0.6782], ["O", "2i", 0.1724, 0.825, 0.6774], ["O", "2i", 0.3505, 0.176, 0.3214]], "relaxed_in": "r²SCAN+U (U = 1.4 eV on Ti)", "starting_structure": "a guess, made by putting other elements into another crystal's structure, with its cell estimated from like compounds, by learned potentials and a fit to DFT's volumes"}, "ground_state": {"method": "r²SCAN+U", "program": "dft", "energy_above_hull_meV_per_atom": 0, "band_gap_eV": 0.39, "band_gap_with_spin_orbit_eV": 0.4, "magnetic_order": "antiferromagnetic"}, "notes_on_the_results": {"notes": ["The gap with spin–orbit coupling is HSE06's, plus the 0.01 eV that the coupling adds to the gap in r²SCAN+U on this structure.", "The remaining notes are on the crystal's structure and ground state.", "The crystal's structure is within 0.1 Å of space group P-3m1.", "The crystal's relaxation began in space group P-3m1 with 15 atoms in the primitive cell, and didn't keep that symmetry."]}, "run_times": {"this_property": ["HSE06 single point with band energies, 2 runs (30 atoms, 12 k-points, bands at 3 k-points, spin-polarised): 83 s to 3.2 min each on 32 vCPUs (Intel Xeon).", "PBEsol+U single point, 2 runs (30 atoms, 8 k-points, spin-polarised): 36 s to 5.6 min each on 4 vCPUs (Intel Xeon).", "PBEsol+U search for the lowest filling of the orbitals (30 atoms, 8 k-points, spin-polarised, light settings): 14 min on 4 vCPUs (Intel Xeon).", "Together these used 3.8 vCPU-hours."]}}